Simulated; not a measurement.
{"formula": "Cu2VO4(OH)", "space_group": "P2_12_12_1", "property": "electric field gradients and quadrupole couplings", "method": {"name": "r²SCAN+U (U = 3 eV on Cu and 1 eV on V)", "program": "dft", "known_error": "In our tests on 74 crystals, none a known magnet or with a U, 83 quadrupole couplings lay typically 10% from the measured ones, but small ones can be far off, and in four salts with nearly degenerate d orbitals Fe's Mössbauer splittings were mostly 1.6 to 3 times too large."}, "notes": ["The gradients are for atoms at rest. Vzz is the tensor's principal value of largest size. A coupling is the size of eQVzz/h, for the isotope's tabulated quadrupole moment Q (Stone, IAEA, INDC(NDS)-0833, 2021). A site's number counts its element's sites in the structure's order.", "The gradients are those of the magnetic state, whose order, uneven filling of the orbitals or slight distortion can give a site a gradient or an asymmetry that the structure's symmetry forbids. Where it makes a site's atoms differ, the largest is given. An NQR line leaves out the hyperfine field of that order, which would split it.", "Our tests had no ²H. Where water or a CH₃, NH₃ or NH₄ group turns, a measured coupling is an average, and can be far smaller.", "The remaining notes are on the crystal's structure and ground state.", "In our tests on ten oxides and oxychlorides of divalent Cu, the gap in r²SCAN with a U missed measured ones by 0.4 eV on average, and was from 1.0 too narrow to 0.4 too wide.", "r²SCAN+U can choose the wrong magnetic order, or give one to a crystal that really has none."], "caution": "Some of these results are doubtful; see the notes after them.", "values": {"sites": {"Cu1": {"Vzz_1e21_V_per_m2": -20.2, "asymmetry": 0.14, "Vzz_axis": "at 86° to its shortest bond (to O)", "isotope": "63Cu", "quadrupole_coupling_size_MHz": 107, "highest_NQR_line_MHz": 53.9}, "Cu2": {"Vzz_1e21_V_per_m2": -17.6, "asymmetry": 0.2, "Vzz_axis": "at 89° to its shortest bond (to O)", "isotope": "63Cu", "quadrupole_coupling_size_MHz": 93.4, "highest_NQR_line_MHz": 47.0}, "Cu3": {"Vzz_1e21_V_per_m2": -15.5, "asymmetry": 0.8, "Vzz_axis": "at 81° to its shortest bond (to O)", "isotope": "63Cu", "quadrupole_coupling_size_MHz": 82.5, "highest_NQR_line_MHz": 45.5}, "Cu4": {"Vzz_1e21_V_per_m2": -17.5, "asymmetry": 0.44, "Vzz_axis": "at 84° to its shortest bond (to O)", "isotope": "63Cu", "quadrupole_coupling_size_MHz": 93.3, "highest_NQR_line_MHz": 48.1}, "V1": {"Vzz_1e21_V_per_m2": 1.65, "asymmetry": 0.86, "isotope": "51V", "quadrupole_coupling_size_MHz": 2.07, "highest_NQR_line_MHz": 0.409}, "V2": {"Vzz_1e21_V_per_m2": 0.98, "asymmetry": 0.71, "isotope": "51V", "quadrupole_coupling_size_MHz": 1.23, "highest_NQR_line_MHz": 0.249}, "O1": {"Vzz_1e21_V_per_m2": -3.83, "asymmetry": 0.71, "isotope": "17O", "quadrupole_coupling_size_MHz": 2.37, "highest_NQR_line_MHz": 0.659}, "O2": {"Vzz_1e21_V_per_m2": -4.87, "asymmetry": 0.18, "isotope": "17O", "quadrupole_coupling_size_MHz": 3.01, "highest_NQR_line_MHz": 0.898}, "O3": {"Vzz_1e21_V_per_m2": -3.36, "asymmetry": 0.5, "isotope": "17O", "quadrupole_coupling_size_MHz": 2.08, "highest_NQR_line_MHz": 0.597}, "O4": {"Vzz_1e21_V_per_m2": -4.02, "asymmetry": 0.91, "isotope": "17O", "quadrupole_coupling_size_MHz": 2.49, "highest_NQR_line_MHz": 0.668}, "O5": {"Vzz_1e21_V_per_m2": 2.01, "asymmetry": 0.55, "isotope": "17O", "quadrupole_coupling_size_MHz": 1.24, "highest_NQR_line_MHz": 0.354}, "O6": {"Vzz_1e21_V_per_m2": 4.56, "asymmetry": 0.28, "isotope": "17O", "quadrupole_coupling_size_MHz": 2.83, "highest_NQR_line_MHz": 0.835}, "O7": {"Vzz_1e21_V_per_m2": 9.47, "asymmetry": 0.14, "isotope": "17O", "quadrupole_coupling_size_MHz": 5.86, "highest_NQR_line_MHz": 1.75}, "O8": {"Vzz_1e21_V_per_m2": 4.25, "asymmetry": 0.46, "isotope": "17O", "quadrupole_coupling_size_MHz": 2.63, "highest_NQR_line_MHz": 0.761}, "O9": {"Vzz_1e21_V_per_m2": 6.83, "asymmetry": 0.11, "isotope": "17O", "quadrupole_coupling_size_MHz": 4.23, "highest_NQR_line_MHz": 1.27}, "O10": {"Vzz_1e21_V_per_m2": 3.5, "asymmetry": 0.3, "isotope": "17O", "quadrupole_coupling_size_MHz": 2.17, "highest_NQR_line_MHz": 0.639}, "H1": {"Vzz_1e21_V_per_m2": 2.91, "asymmetry": 0.02, "isotope": "2H", "quadrupole_coupling_size_MHz": 0.201, "highest_NQR_line_MHz": 0.152}, "H2": {"Vzz_1e21_V_per_m2": 3.89, "asymmetry": 0.02, "isotope": "2H", "quadrupole_coupling_size_MHz": 0.269, "highest_NQR_line_MHz": 0.203}}}, "structure": {"cell": {"a": 6.063, "b": 8.527, "c": 14.98}, "sites": [["Cu", "4a", 0.0306, 0.1175, 0.1398], ["Cu", "4a", 0.0403, 0.3788, 0.8654], ["Cu", "4a", 0.1886, 0.1655, 0.5737], ["Cu", "4a", 0.2266, 0.8979, 0.2859], ["V", "4a", 0.2052, 0.5627, 0.58], ["V", "4a", 0.2246, 0.2783, 0.3455], ["O", "4a", 0.0143, 0.8921, 0.177], ["O", "4a", 0.0411, 0.1483, 0.8808], ["O", "4a", 0.0363, 0.6058, 0.8319], ["O", "4a", 0.0676, 0.3419, 0.1217], ["O", "4a", 0.2084, 0.5733, 0.4689], ["O", "4a", 0.2211, 0.2095, 0.449], ["O", "4a", 0.2156, 0.9379, 0.5622], ["O", "4a", 0.2152, 0.3724, 0.6154], ["O", "4a", 0.2232, 0.6719, 0.2856], ["O", "4a", 0.2414, 0.1216, 0.2746], ["H", "4a", 0.2372, 0.6364, 0.2226], ["H", "4a", 0.2722, 0.1015, 0.0014]], "relaxed_in": "r²SCAN+U (U = 3 eV on Cu and 1 eV on V)", "starting_structure": "a measured one from the Crystallography Open Database"}, "ground_state": {"method": "r²SCAN+U", "program": "dft", "energy_above_hull_meV_per_atom": 0, "magnetic_order": "antiferromagnetic"}, "notes_on_the_results": {"notes": ["By Löwdin's projections, Cu1's d orbitals hold 9.23 electrons, and dxy + dx²−y² − (dxz + dyz)/2 − dz² is −0.68, with z along the axis of Vzz; Cu2's d orbitals hold 9.24 electrons, and dxy + dx²−y² − (dxz + dyz)/2 − dz² is −0.67, with z along the axis of Vzz; Cu4's d orbitals hold 9.23 electrons, and dxy + dx²−y² − (dxz + dyz)/2 − dz² is −0.65, with z along the axis of Vzz. These counts move charge from anions to cations, so they compare only between sites with like neighbours, and to about 0.03 electron. A positive imbalance makes Vzz more positive, but uneven p orbitals, which aren't counted, often outweigh it.", "Where the asymmetry is near 1, Vzz's sign and axis say little.", "The remaining notes are on the crystal's structure and ground state.", "The electrons with a U may settle in several states, and this is the lowest that a search found in this cell."]}, "run_times": {"this_property": ["r²SCAN+U single point with electric field gradients (72 atoms, 60 k-points, spin-polarised): 13 min on 16 vCPUs (Intel Xeon).", "r²SCAN+U single point (72 atoms, 60 k-points, spin-polarised): 14 min on 16 vCPUs (Intel Xeon).", "Together these used 7.0 vCPU-hours."]}}